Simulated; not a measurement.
{"defect": "interstitial O", "place": "6.3 Å from the electrode's outer plane at interface 1, in the amorphous SiO₂", "stack": "amorphous SiO₂ between TiN(001) electrodes with 1.7 more O per nm²", "series": ["Interstitial O, in a stack of amorphous SiO₂ between TiN(001) electrodes with 1.7 more O per nm², by its depth", "Interstitials in the middle of the oxide, in a stack of amorphous SiO₂ between TiN(001) electrodes with 1.7 more O per nm², by the element", "Interstitial O in the middle of the oxide, for amorphous SiO₂ between electrodes, by the electrode"], "model": "The clean cell has 266 atoms and an area of 116 Å², with sides of 10.8 and 10.8 Å. It repeats the electrode and the oxide with no vacuum, so it's a shorted capacitor with two interfaces, whose outer planes of metal are 20.8 Å apart. The electrode is 5 atomic planes of rock-salt TiN(001). It has r²SCAN's lattice. The oxide has 2 O atoms beyond its formula for each interface. The learned potential PET-MAD melted the oxide and cooled it over 19 ps to its bulk's density, with springs that kept the electrode whole, the silica fully bonded and the layers from mixing. r²SCAN took the lowest of 2 such stacks, tried 14 local disturbances on it (none of the last round lowered it by over 0.06 eV), and relaxed its atoms and period. It is one model, and a real interface has many structures. A barrier comes from a straight line through the oxide's inner potentials, extended towards the metal, though in a glass they can bend. ", "method": "Plane-wave PAW DFT, with waves that fade out about a cutoff of 510 eV and end at 561, a shifted 2×2×1 k-mesh and 0.2 eV of Gaussian smearing, extrapolated to none. The meta-GGA r²SCAN and the screened hybrid HSE06 each relaxed all the atoms, and the meta-GGA LAK is a single point on r²SCAN's structures. Each functional's last run had a search for lower electronic states, and a free spin unless a note says otherwise. A hybrid gives the oxide the widest gap of these, and is the least suited to the metal. The learned potential PET-MAD relaxed 36 starts at this site. r²SCAN relaxed 6 of the resulting forms, and then the lowest with its ions moved as for a higher and a lower charge. HSE06 began from r²SCAN's lowest, from any near rival of another charge, and with those moves if a level lay near the Fermi level. Before r²SCAN's lowest form was chosen, another learned potential relaxed 64 distortions of the best so far, which gave no new form to try. The lattice is the clean stack's. Every formation energy includes r²SCAN's step to a 4×4×1 mesh, which is −0.01 eV. The oxide's band edges are its bulk's in the same functional, lined up by the potential at its inner atoms. A glass's lie in the tails of its bands. The cell is neutral, so any charge on the defect comes from the electrodes, whose Fermi level sets it. Every value is for this cell's 8.6 × 10¹³ defects per cm², with no correction to a lone defect. Inside the oxide that density favours smaller charges, lowers a positive defect's levels and raises a negative one's. No value has vibrations or temperature.", "known_errors": "Against 10 measured barriers for electrons, in stacks with stoichiometric interfaces, HSE06 was 1.34 eV off on average (42% of their size), mostly too low. That failed our check, as it did no better between like cases than predicting no change. Against 8 measured barriers for electrons, in stacks with oxidised interfaces, HSE06 was 0.80 eV off on average (25% of their size), mostly too low. That failed our check, as it did no better between like cases than predicting no change. A defect's shift of the barrier had the measured sign in 9 of 9 cases in HSE06, as a median over sites, though 7 of those medians were under 0.1 eV. No formation energy or size of a shift was checked. Where this model's barriers differ from a real gate's, a defect inside the oxide can take another charge there, and its energy differs by about its charge times that. In r²SCAN, doubling the cell's area (at one k-point) lowered the formation energies of charged defects inside the oxide by 0.07 to 0.21 eV in HfO₂ (four cases, averaging 3.5% of their mean size) and by 0.4 to 0.5 eV in SiO₂ (three, 23%). It moved two in amorphous Al₂O₃ by −0.1 and +0.7 eV, the second of which had rebuilt the small cell's glass, and two at an interface by up to 0.06 eV. A harder search, from other random starts, agreed within 0.02 eV in 22 of 23 sampled cases, and lowered one O vacancy in a glass by 1.4 eV (23%). Both used only PET-MAD. Further starts from another learned potential lowered 5 of 50 cases by over 0.1 eV, by a median of 0.4 eV (19%) and up to 4.8, and the method says whether this case had those. No search annealed, so a lower form can still be missed, above all in a glass.", "notes": ["By a continuum model that is good to about a factor of two, with a charge of −1 its periodic copies raise the formation energy by roughly 0.2 eV, against a lone defect's between the same electrodes.", "Only places within 3 to 4 Å of one void were tried, and in a glass a search from 1 Å away has ended half an eV apart."], "conventions": "A formation energy exchanges atoms with O₂ molecules. Edges and peaks count from the Fermi level, and the near atoms' places from the defect, with z rising through the oxide from interface 1 to 2. The barrier runs from the Fermi level to the oxide's conduction edge, and HSE06's is for its own relaxed stack. The bands' shift fades towards a far electrode because the two are shorted. A peak is one in the density of Kohn–Sham states on the oxide's atoms near the defect, between −5 and +2.8 eV, and isn't a charge transition level. An orbital of both spins that lay wholly on those atoms would count as two states. The defect's charge state counts from the clean site, and is inferred from the count of electrons, the spin and the electrode's gain of Bader electrons, where those agree. Other charge states are given if they were found within 0.7 eV in r²SCAN, or 0.35 in HSE06. The electrode's gain is a tenth to four fifths of the charge, since the oxide's polarisation offsets part of it, and its outer layer can take part.", "formation_energy_eV": {"HSE06": 0.66, "LAK": 0.54, "r²SCAN": 0.56}, "inferred_charge_state": {"HSE06": "−1", "LAK": "−1", "r²SCAN": "−1"}, "electron_barrier_of_the_clean_interface_eV": {"HSE06": 2.62, "LAK": 2.2, "r²SCAN": 2.47}, "agreement_of_the_functionals": {"formation_energy": "the same sign in all, with a spread of 0.12 eV, or 20% of its mean size"}, "relaxed_structure": {"HSE06": {"bonds_angstrom": {"O267": {"Si253": 1.67}}, "largest_move_of_a_host_atom_angstrom": {"within 5 Å": 0.7, "beyond": 0.27}, "near_atoms_angstrom": {"O267": [0.0, 0.0, 0.0], "Si253": [0.16, -1.34, -0.98], "O182": [-1.18, -1.94, -0.1], "O249": [0.9, -0.25, -2.12], "O193": [1.42, -2.29, -0.46], "Si213": [-1.5, -2.18, 1.44], "O199": [-2.09, -0.94, 2.3], "O202": [-0.37, -2.27, -2.36], "O138": [-1.17, 1.77, -2.55], "O225": [-0.07, -2.55, 2.16], "Si185": [0.87, -0.09, -3.68], "Si239": [-2.66, 1.15, -2.77], "O224": [-3.45, 1.47, -1.42], "O142": [-2.72, -0.48, -2.95], "O206": [-1.26, 1.0, 3.78], "O227": [-2.03, 3.02, 2.22], "Si200": [2.17, -3.58, -0.99]}}, "r²SCAN": {"bonds_angstrom": {"O267": {"Si253": 1.66}}, "largest_move_of_a_host_atom_angstrom": {"within 5 Å": 0.78, "beyond": 0.29}}}, "other_minima_without_the_electronic_search": {"r²SCAN": [{"eV_higher": 0.76, "bonded_to": "one O and one Si"}, {"eV_higher": 1.09, "bonded_to": "two Si"}]}, "electrons": {"HSE06": {"oxide_edges_nearest_the_defect_in_the_clean_stack_eV": {"valence": -4.81, "conduction": 2.66}, "those_edges_as_the_layer_of_defects_shifts_them_eV": {"valence": -4.05, "conduction": 3.42}, "peaks_that_it_adds_in_that_gap": [{"eV": -3.94, "state": "filled", "states_on_the_near_atoms": 4.8, "mostly_on": ["O249", "O182", "O202", "O193"]}, {"eV": -3.22, "state": "filled", "states_on_the_near_atoms": 2.5, "mostly_on": ["O267", "O182", "O249"]}, {"eV": -2.53, "state": "filled", "states_on_the_near_atoms": 1.0, "mostly_on": ["O267"]}, {"eV": 1.76, "state": "empty", "states_on_the_near_atoms": 1.0, "mostly_on": ["O267"]}], "bader_electrons_gained_by_the_electrode": -0.5, "bader_charges": {"O267": -0.89, "Si253": 3.34}, "their_changes_from_the_clean_stack": {"Si253": 0.0}, "spin_on_the_near_atoms_muB": 1.0, "shift_of_the_oxide's_bands_eV_by_distance_from_that_interface": {"4 Å": 0.57, "9 Å": 0.81, "12 Å": 0.65, "14 Å": 0.43, "17 Å": 0.13}}, "LAK": {"oxide_edges_nearest_the_defect_in_the_clean_stack_eV": {"valence": -3.99, "conduction": 2.23}, "those_edges_as_the_layer_of_defects_shifts_them_eV": {"valence": -3.25, "conduction": 2.97}, "peaks_that_it_adds_in_that_gap": [{"eV": -3.05, "state": "filled", "states_on_the_near_atoms": 3.8, "mostly_on": ["O182", "O249", "O193", "O225"]}, {"eV": -2.41, "state": "filled", "states_on_the_near_atoms": 2.5, "mostly_on": ["O267", "O182", "O249"]}, {"eV": -1.78, "state": "filled", "states_on_the_near_atoms": 1.0, "mostly_on": ["O267"]}, {"eV": 1.26, "state": "empty", "states_on_the_near_atoms": 1.0, "mostly_on": ["O267"]}], "bader_electrons_gained_by_the_electrode": -0.49, "bader_charges": {"O267": -0.92, "Si253": 3.38}, "their_changes_from_the_clean_stack": {"Si253": -0.01}, "spin_on_the_near_atoms_muB": 1.0, "shift_of_the_oxide's_bands_eV_by_distance_from_that_interface": {"4 Å": 0.56, "9 Å": 0.8, "12 Å": 0.64, "14 Å": 0.41, "17 Å": 0.13}}, "r²SCAN": {"oxide_edges_nearest_the_defect_in_the_clean_stack_eV": {"valence": -3.86, "conduction": 2.5}, "those_edges_as_the_layer_of_defects_shifts_them_eV": {"valence": -3.13, "conduction": 3.23}, "peaks_that_it_adds_in_that_gap": [{"eV": -2.95, "state": "filled", "states_on_the_near_atoms": 3.9, "mostly_on": ["O182", "O249", "O193", "O225"]}, {"eV": -2.27, "state": "filled", "states_on_the_near_atoms": 2.6, "mostly_on": ["O267", "O182", "O249"]}, {"eV": -1.64, "state": "filled", "states_on_the_near_atoms": 1.0, "mostly_on": ["O267"]}, {"eV": 1.11, "state": "empty", "states_on_the_near_atoms": 1.0, "mostly_on": ["O267", "O182"]}], "bader_electrons_gained_by_the_electrode": -0.48, "bader_charges": {"O267": -0.92, "Si253": 3.35}, "their_changes_from_the_clean_stack": {"Si253": -0.01}, "spin_on_the_near_atoms_muB": 0.99, "shift_of_the_oxide's_bands_eV_by_distance_from_that_interface": {"4 Å": 0.55, "9 Å": 0.79, "12 Å": 0.63, "14 Å": 0.41, "17 Å": 0.13}}}, "run_times": ["search of the defect's forms with the learned potential PET-MAD, 2 runs (267 atoms): 295 to 380 s each on 16 vCPUs (AMD EPYC, Intel Xeon).", "relaxation with r²SCAN, 7 runs (266 to 267 atoms): 79 to 6,170 s each on 16 vCPUs (AMD EPYC, Intel Xeon, Intel Xeon Platinum 8488C).", "single point with r²SCAN, 2 runs (266 atoms): 369 to 634 s each on 16 vCPUs (AMD EPYC).", "relaxation with r²SCAN, 6 runs (266 to 267 atoms): 16 to 104 s each on one H100.", "relaxations with a learned potential, and not DFT (267 atoms): 13 s on one shared H100.", "single point with r²SCAN, 2 runs (267 atoms): 27 to 33 s each on one H100.", "single point with HSE06, 2 runs (266 atoms): 231 to 319 s each on one H200.", "relaxation with HSE06 (266 atoms): 31 s on one H200.", "relaxation with HSE06, 3 runs (266 to 267 atoms): 87 to 121 s each on one H100.", "single point with HSE06 (267 atoms): 235 s on one H100.", "single point with LAK (266 atoms): 733 s on 16 vCPUs (AMD EPYC).", "single point with LAK (267 atoms): 33 s on one H100."]}